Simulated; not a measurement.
{"what": "The passage of one Cr atom through monolayer 1T-PtSe₂ with two Se vacancies, one in each face and as close as they can be.", "series": ["Metals through monolayer 1T-PtSe₂ with two Se vacancies, one in each face and as close as they can be (the metal changes)", "Cr through openings in monolayer 1T-PtSe₂ (the opening changes)", "Cr through sheets with two chalcogen vacancies, one in each face and as close as they can be (the sheet changes)"], "method": "Plane-wave PAW DFT in our DFT code, with a smooth cutoff about 570 eV, Gaussian smearing of 0.01 eV, a dipole correction and a search for lower electronic states at each minimum and top. Structures, and every value that names no other method, are from r²SCAN+rVV10 on Γ alone, at its own lattice constant. The values of HSE06+rVV10, rev-vdW-DF2, RPBE are single points at those structures, and not their own minima or saddles. HSE06's rVV10 has our DFT code's own fitted damping. RPBE has no dispersion. Each value under energies includes the change that r²SCAN+rVV10 gave on a Γ-centred 3×3 k-mesh. The periodic cell is neutral, with one guest, and the sheet free-standing, with no substrate, metal film or field. Energies are static, with no zero-point or thermal terms, and with collinear spin and no spin–orbit coupling.", "search": "The learned potential PET-MAD-S 1.6 proposed the structures: it dropped the atom on up to ten spots of each face (or of one, where they're alike) and put it at 16 random places in the sheet, all within 3.4 Å of the defect's middle, and relaxed 14 ways through, of which 2 had their minima relaxed in DFT. The minima and tops given here were then relaxed in r²SCAN+rVV10, with every atom free and the cell fixed, the tops by a climbing elastic band. The atom was also dropped into the widest channel, and straight over the potential's best landing, in r²SCAN+rVV10 itself. The path is the lowest over all those hops, which may be joined through copies by symmetry. Hops that looked far lower than the highest weren't climbed. No path was tried on which the atom stays behind in place of one of the sheet's, so a lower route may exist.", "lab_check": "The barriers are unchecked, as we found no measured one for a metal's passage through a known opening. Against related measurements, mostly on supported sheets or bulk crystals, r²SCAN+rVV10 missed two of our marks. Taking a top under the free atom's energy plus 0.3 eV as passable, it gave 4 of 5 reported outcomes (3 of them inferred with DFT's help), but not the only one that was blocked, Au at bilayer silica. For K on graphene it gave a binding 46% (0.46 eV) stronger, and a height just over 7% lower, than those on graphite, against marks of 25% and 7%. It met our marks on 6 bond lengths in graphene's holes (1.2% off on average; 4 are EXAFS fits of N-doped carbon powders) and on adatoms' sites and magnetism (5 of 6 right, but not Co's site).", "known_errors": "The search can miss a lower path or minimum. A second one, with other random starts and twice the effort, moved 5 of 58 random cases' barriers by over 0.1 eV: one down by 0.4 eV (53%), and four up by 8 to 14%. Another learned potential led DFT to a barrier over 0.1 eV lower in 2 of 27 (by 4 to 5%), and to such a deeper minimum in 1 of 28 (by 7% of its binding). Cells about twice as large moved 10 barriers by 0.05 eV on average (1.5% of their mean, but 45% of the smallest), and their binding energies by up to 7%, though the cases that depend most on the k-mesh weren't among them. In 4 cases VASP, on the same structures, differed by up to 0.02 eV in the barrier (at most 8%) and up to 0.13 eV in the binding energy (29% of that one).", "definitions": "A minimum counts if the guest has pulled none of the sheet's atoms from its place and lies within 4.2 Å of the defect's axis, or else only where no other was found. A landing is the lowest such one that an atom dropped from that side relaxed into, which can lie within the sheet, or at which the proposed paths stopped at over 1.8 Å from the middle on that side, if the way from there has the same top. A barrier is the path's top over that landing, so it leaves out the energy to get away again afterwards. The binding energy is the free atom's and the empty sheet's, less that of the deepest minimum that counts, which needn't lie on the path. A height is over the sheet's middle plane, as that lies about the atom. The solid metal is antiferromagnetic bcc Cr.", "doubts": ["Some of these results are doubtful; see the notes after them."], "empty_sheet": {"cell": "Pt16Se30", "unstrained_lattice_constant_A": 3.684, "faces_are_alike": true, "widest_straight_channel_radius_to_the_nuclei_A": 2.01, "cell_moment_muB": {"r²SCAN+rVV10": 0.0, "HSE06+rVV10": 0.0, "rev-vdW-DF2": 0.0, "RPBE": 0.0}, "highest_filled_and_lowest_empty_level_from_the_upper_vacuum_eV": {"r²SCAN+rVV10": [-5.62, -4.86], "HSE06+rVV10": [-5.77, -4.76]}, "about": "This is the lowest form that was found from starts near the plain cut. One whose atoms have hopped to other sites could be lower.", "largest_move_as_the_opening_relaxed_A": 0.13}, "free_atom_moment_muB": {"r²SCAN+rVV10": 6.0, "HSE06+rVV10": 6.0, "rev-vdW-DF2": 6.0, "RPBE": 6.0}, "outcome": "A trap lies on the path, out of which the atom has to climb about 1.5 eV in r²SCAN+rVV10, more than the barrier from above. In r²SCAN+rVV10 the opening holds the atom 2.0 eV more tightly than the perfect sheet does, so getting away costs more than passing.", "energies": {"barrier_from_above_eV": {"r²SCAN+rVV10": 0.48, "HSE06+rVV10": 0.5, "rev-vdW-DF2": 0.42, "RPBE": 0.32}, "binding_energy_eV": {"r²SCAN+rVV10": 3.7, "HSE06+rVV10": 3.54, "rev-vdW-DF2": 3.56, "RPBE": 2.85}, "top_over_the_free_atom_eV": {"r²SCAN+rVV10": -3.22, "HSE06+rVV10": -3.04, "rev-vdW-DF2": -3.14, "RPBE": -2.52}, "deepest_minimum_over_the_solid_metal_eV": {"r²SCAN+rVV10": 0.05}, "top_over_the_solid_metal_eV": {"r²SCAN+rVV10": 0.53}, "deepest_minimum_over_an_adatom_on_the_perfect_sheet_eV": {"r²SCAN+rVV10": -2.02, "HSE06+rVV10": -2.02, "rev-vdW-DF2": -1.92, "RPBE": -1.72}, "top_over_an_adatom_on_the_perfect_sheet_eV": {"r²SCAN+rVV10": -1.54, "HSE06+rVV10": -1.52, "rev-vdW-DF2": -1.5, "RPBE": -1.4}}, "agreement": {"barrier_from_above": "The 4 functionals span 0.18 eV (38% of r²SCAN+rVV10's value), and agree on the sign.", "binding_energy": "The 4 functionals span 0.85 eV (23% of r²SCAN+rVV10's value), and agree on the sign.", "top_over_the_free_atom": "The 4 functionals span 0.70 eV (22% of r²SCAN+rVV10's value), and agree on the sign."}, "landing_from_above": {"height_A": 1.35, "nearest_neighbours_A": {"Pt": [2.5, 2.5, 2.56]}, "guest_hirshfeld_moment_muB": 3.89, "guest_bader_charge_e": 0.95, "largest_move_of_a_sheet_atom_A": 0.21, "cell_moment_muB": {"r²SCAN+rVV10": 4.0, "HSE06+rVV10": 4.0, "rev-vdW-DF2": 4.0, "RPBE": 4.0}, "highest_filled_and_lowest_empty_level_from_the_upper_vacuum_eV": {"r²SCAN+rVV10": [-5.35, -5.07], "HSE06+rVV10": [-5.59, -4.95]}}, "top_of_the_path": {"height_A": 1.45, "nearest_neighbours_A": {"Pt": [2.44, 2.64, 2.78]}, "guest_hirshfeld_moment_muB": 3.99, "guest_bader_charge_e": 0.98, "sheet_bonds_opened": ["Pt–Se from 2.51 to 3.43 Å"], "largest_move_of_a_sheet_atom_A": 0.68, "cell_moment_muB": {"r²SCAN+rVV10": 4.0, "HSE06+rVV10": 4.0, "rev-vdW-DF2": 4.0, "RPBE": 4.0}, "highest_filled_and_lowest_empty_level_from_the_upper_vacuum_eV": {"r²SCAN+rVV10": [-5.28, -4.95], "HSE06+rVV10": [-5.56, -4.84]}, "energy_of_bending_the_sheet_alone_eV": 1.22}, "lower_minimum_with_an_atom_of_the_sheet_out_of_its_place": {"under_the_deepest_that_counts_eV": 0.81, "height_A": 0.22, "from_the_axis_A": 2.02, "nearest_neighbours_A": {"Se": [2.44, 2.5, 2.51, 2.51], "Pt": [2.46]}, "sheet_bonds_opened": ["Pt–Se from 2.51 to 4.96 Å", "Pt–Se from 2.51 to 3.54 Å", "Pt–Se from 2.47 to 3.41 Å", "Pt–Se from 2.47 to 3.40 Å"], "sheet_bonds_made": ["Pt–Pt from 3.42 to 2.54 Å", "Pt–Pt from 3.58 to 2.56 Å"]}, "path": {"about": "From above to below, in r²SCAN+rVV10, without the finer mesh. Energies count from the landing from above, and the images' include the smearing's entropy.", "steps": [{"minimum_eV": 0.0, "height_A": 1.35, "nearest_neighbours_A": {"Pt": [2.5, 2.5, 2.56]}}, {"hop": "climbed", "top_eV": 0.71, "images_height_A": [1.35, 1.43, 1.45, 1.35, 1.29], "images_eV": [0.0, 0.27, 0.71, 0.47, 0.34], "images_cell_moment_muB": [4.0, 4.0, 4.0, 4.0, 4.0]}, {"minimum_eV": 0.34, "height_A": 1.29, "nearest_neighbours_A": {"Se": [2.44, 2.65, 2.68], "Pt": [2.48, 2.72, 2.93]}}, {"hop": "climbed", "top_eV": 0.65, "images_height_A": [1.29, 0.95, 0.47, -0.0, -0.23, -0.19], "images_eV": [0.34, 0.49, 0.65, 0.42, -0.25, -0.42], "images_cell_moment_muB": [4.0, 4.0, 4.0, 4.0, 2.0, 2.0]}, {"minimum_eV": -0.42, "height_A": -0.19, "nearest_neighbours_A": {"Pt": [2.29], "Se": [2.34, 2.35, 2.41, 2.78]}}, {"hop": "a copy of another by symmetry", "top_eV": -0.16, "images_height_A": [-0.19, -0.16, -0.22, -0.28, -0.22], "images_eV": [-0.42, -0.28, -0.16, -0.56, -0.81], "images_cell_moment_muB": [2.0, 2.0, 2.0, 4.0, 4.0]}, {"minimum_eV": -0.81, "height_A": -0.22, "nearest_neighbours_A": {"Se": [2.44, 2.5, 2.51, 2.51], "Pt": [2.46]}}, {"hop": "a copy of another by symmetry", "top_eV": 0.66, "images_height_A": [-0.22, -0.34, -0.56, -0.78, -0.99, -1.09, -1.08, -1.17, -1.29], "images_eV": [-0.81, -0.78, -0.51, 0.22, 0.52, 0.66, 0.51, 0.4, 0.34], "images_cell_moment_muB": [4.0, 4.0, 4.0, 2.0, 2.0, 2.0, 4.0, 4.0, 4.0]}, {"minimum_eV": 0.34, "height_A": -1.29, "nearest_neighbours_A": {"Se": [2.44, 2.65, 2.68], "Pt": [2.48, 2.72, 2.93]}}, {"hop": "a copy of another by symmetry", "top_eV": 0.71, "images_height_A": [-1.29, -1.35, -1.45, -1.43, -1.35], "images_eV": [0.34, 0.47, 0.71, 0.27, 0.0], "images_cell_moment_muB": [4.0, 4.0, 4.0, 4.0, 4.0]}, {"minimum_eV": 0.0, "height_A": -1.35, "nearest_neighbours_A": {"Pt": [2.5, 2.5, 2.56]}}], "crosses_this_far_from_the_axis_A": 2.5}, "structures": {"about": "Cartesian positions in Å, from r²SCAN+rVV10, of the guest and of 24 of the sheet's atoms about its way.", "cell": [[14.737, 0.0, 0.0], [-7.368, 12.763, 0.0], [0.0, 0.0, 17.0]], "empty": ["Pt -0.85 1.48 0.00", "Pt -2.74 4.75 0.00", "Se -0.89 3.64 1.27", "Se -2.71 2.59 -1.27", "Pt 0.85 -1.48 0.00", "Se 2.71 -2.59 1.27", "Se 0.89 -3.64 -1.27", "Pt 2.72 1.57 -0.09", "Se 4.52 0.53 1.29", "Se 2.66 -0.51 -1.37", "Pt 0.90 4.73 -0.05", "Se 2.72 3.66 1.29", "Se 0.89 2.56 -1.37", "Se -0.93 5.83 -1.37", "Pt 4.55 -1.58 -0.05", "Se 4.64 2.68 -1.32", "Pt -4.55 1.58 0.05", "Se -2.66 0.51 1.37", "Se -4.52 -0.53 -1.29", "Se -4.58 3.72 1.37", "Pt -0.90 -4.73 0.05", "Pt -2.72 -1.57 0.09", "Se -0.89 -2.56 1.37", "Se -2.72 -3.66 -1.29"], "landing_from_above": ["Cr 0.93 0.54 1.36", "Pt -0.93 1.57 0.04", "Pt -2.76 4.76 -0.01", "Se -0.91 3.71 1.30", "Se -2.86 2.67 -1.39", "Pt 0.89 -1.59 0.04", "Se 2.76 -2.64 1.31", "Se 0.88 -3.81 -1.39", "Pt 2.78 1.60 -0.06", "Se 4.56 0.52 1.31", "Se 2.67 -0.53 -1.32", "Pt 0.91 4.76 -0.03", "Se 2.73 3.69 1.31", "Se 0.88 2.58 -1.32", "Se -0.93 5.83 -1.36", "Pt 4.58 -1.59 -0.03", "Se 4.70 2.72 -1.37", "Pt -4.59 1.59 0.04", "Se -2.72 0.53 1.37", "Se -4.53 -0.53 -1.29", "Se -4.59 3.72 1.35", "Pt -0.92 -4.77 0.04", "Pt -2.72 -1.57 0.09", "Se -0.90 -2.62 1.37", "Se -2.72 -3.66 -1.29"], "top_of_the_path": ["Cr 0.55 1.14 1.34", "Pt -0.98 1.11 -0.56", "Pt -2.72 4.72 0.06", "Se -0.82 3.84 1.52", "Se -2.79 2.67 -1.38", "Pt 0.87 -1.34 0.11", "Se 2.71 -2.58 1.32", "Se 0.89 -3.62 -1.24", "Pt 2.76 1.57 -0.05", "Se 4.56 0.53 1.33", "Se 2.70 -0.52 -1.31", "Pt 0.91 4.71 -0.04", "Se 2.72 3.66 1.32", "Se 0.91 2.53 -1.43", "Se -0.93 5.80 -1.32", "Pt 4.57 -1.59 -0.01", "Se 4.69 2.71 -1.33", "Pt -4.60 1.60 -0.01", "Se -2.62 0.56 1.16", "Se -4.59 -0.53 -1.35", "Se -4.59 3.69 1.36", "Pt -0.90 -4.70 0.08", "Pt -2.78 -1.57 0.04", "Se -0.92 -2.51 1.37", "Se -2.71 -3.68 -1.31"]}, "notes_on_the_results": {"doubts": ["The finer k-mesh moved r²SCAN+rVV10's barrier from 0.71 to 0.48 eV, so it probably depends on the cell's size too."]}, "run_times": ["relaxation with r²SCAN+rVV10 in our DFT code (3 atoms): 9 s on 8 vCPUs (AMD EPYC).", "starting structures, relaxed by the learned potential PET-MAD-S 1.6 (46 atoms): 24 s on 4 vCPUs (AMD EPYC).", "r²SCAN+rVV10 relaxations in our DFT code, with searches for lower electronic states, 28 runs (46 to 47 atoms): 107 to 1,888 s each on 16 vCPUs (AMD EPYC, Intel Xeon).", "a search for resting places and paths, by the learned potential PET-MAD-S 1.6 (47 atoms): 880 s on 8 vCPUs (AMD EPYC).", "r²SCAN+rVV10 climbing elastic band in our DFT code, with a search for lower electronic states at its top, 5 runs (47 atoms): 1,317 to 4,604 s each on 16 vCPUs (AMD EPYC, Intel Xeon).", "single points in our DFT code, with searches for lower electronic states, by r²SCAN+rVV10, rev-vdW-DF2, RPBE, 4 runs (1 to 47 atoms): 74 to 1,430 s each on 16 vCPUs (AMD EPYC, Intel Xeon).", "HSE06+rVV10 single point in our DFT code, started from r²SCAN+rVV10's, with searches for lower electronic states, 2 runs (47 atoms): 846 to 1,905 s each on 16 vCPUs (Intel Xeon).", "single points in our DFT code, with searches for lower electronic states, by r²SCAN+rVV10 (46 atoms): 391 s on 16 vCPUs (Intel Xeon).", "HSE06+rVV10 single point in our DFT code, started from r²SCAN+rVV10's, with searches for lower electronic states, 2 runs (1 to 46 atoms): 19 to 36 s each on one H200.", "r²SCAN+rVV10 relaxation of the solid metal in our DFT code (2 atoms): 27 s on 8 vCPUs (AMD EPYC)."]}